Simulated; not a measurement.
{"series": "the reactions of one O vacancy (at O216, a vacancy of O) in a stack of amorphous Al₂O₃ on amorphous InGa₃Zn₂O₈, by the reagent", "what_changes": "the reagent", "about": "These values are gathered from the members' own records, and the series may have further members that aren't given here. A pair of members is compared in the methods that have both. The methods disagree on it if two put it in opposite orders, each by more than any stated margin, and it's otherwise too close to tell if one is within that margin. Signs are counted likewise. A percentage is null where the mean size is within the margin. Agreement between methods doesn't show that they're right.", "quantities": [{"quantity": "the barrier from the start, in eV", "methods_and_checks": [{"for": ["H that leaves", "a proton that strips its H"], "about": "Plane-wave PAW DFT, with waves that fade out about a cutoff of 510 eV and end at 561, the one k-point (¼, ¼, ¼) and 0.01 eV of Gaussian smearing. A learned potential proposed each route, and r²SCAN and HSE06 each relaxed its ends and its elastic band, unless a member's note says otherwise. The other hybrids are single points on HSE06's path, and the other functionals on r²SCAN's. Each member has its own lowest route, so the partner atoms can differ, as well as what the series changes. A route has a start and an end. Each is this route's own local minimum, with the reactants or the products side by side, and their lowest form can lie well under it. Against 10 measured activation energies of H₂'s reaction with dangling bonds and of the H's loss, with zero-point terms, HSE06 was 0.35 eV off on average (16% of their size). That missed our marks, but beat predicting no change between like cases. The others' mean misses were: HISS 0.36 eV (17%), r²SCAN 0.39 eV (18%). At the Si and Ge of a channel, its barriers counted from H₂ in the gas were on average 0.33 eV too low (21%), and its energies to free an H atom 0.48 eV too high (18%). Some of the measured barriers count from H₂ dissolved in the oxide, which could move that first error by 0.1 eV (6%) either way. Those are all in Si, SiGe, SiC or SiO₂, and no other material's, passivant's or step's energy was checked."}, {"for": ["H₂"], "about": "Plane-wave PAW DFT, with waves that fade out about a cutoff of 510 eV and end at 561, the one k-point (¼, ¼, ¼) and 0.01 eV of Gaussian smearing. A learned potential proposed each route, and r²SCAN and HSE06 each relaxed its ends and its elastic band, unless a member's note says otherwise. The other hybrids are single points on HSE06's path, and the other functionals on r²SCAN's. Each member has its own lowest route, so the partner atoms can differ, as well as what the series changes. A route has a start and an end. Each is this route's own local minimum, with the reactants or the products side by side, and their lowest form can lie well under it. A site alone was relaxed once from the clean stack's structure, with no search for lower forms. Against 10 measured activation energies of H₂'s reaction with dangling bonds and of the H's loss, with zero-point terms, HSE06 was 0.35 eV off on average (16% of their size). That missed our marks, but beat predicting no change between like cases. The others' mean misses were: HISS 0.36 eV (17%), r²SCAN 0.39 eV (18%). At the Si and Ge of a channel, its barriers counted from H₂ in the gas were on average 0.33 eV too low (21%), and its energies to free an H atom 0.48 eV too high (18%). Some of the measured barriers count from H₂ dissolved in the oxide, which could move that first error by 0.1 eV (6%) either way. Those are all in Si, SiGe, SiC or SiO₂, and no other material's, passivant's or step's energy was checked."}], "members": [{"member": "H that leaves", "note": "The step is H in the O vacancy → the vacancy + H on a nearby anion, in a cell of charge +1. The two paths differ in whether Ga8–O130 changes, so some of the functionals' spread may come from that.", "HSE06": 1.67, "HISS": 1.98, "r²SCAN": 1.66}, {"member": "H₂", "note": "The step is the O vacancy + H₂ → 2 H on its cations. In r²SCAN another route's end, with the products placed otherwise, lies 0.56 eV under this one's, so the barrier from there is that much higher.", "HSE06": 1.4, "HISS": 1.53, "r²SCAN": 1.39, "r²SCAN+rVV10": 1.4, "RPBE": 1.35}, {"member": "a proton that strips its H", "note": "The step is H in the O vacancy + H on a nearby anion → the vacancy + H₂, in a cell of charge +2.", "HSE06": 2.01, "HISS": 2.16, "r²SCAN": 1.92}], "agreement": {"margin": 0.05, "all methods": {"on_each_member's_sign": {"agree": 3, "disagree": 0}, "on_each_pair's_order": {"agree": 3, "disagree": 0}}, "HISS against HSE06": {"on_each_member's_sign": {"agree": 3, "disagree": 0}, "on_each_pair's_order": {"agree": 3, "disagree": 0}, "mean_difference": 0.197, "mean_absolute_difference_as_percent_of_the_mean_size": 11.6, "mean_absolute_difference_in_changes_between_members_as_percent_of_their_mean_size": 29.5}, "r²SCAN against HSE06": {"on_each_member's_sign": {"agree": 3, "disagree": 0}, "on_each_pair's_order": {"agree": 3, "disagree": 0}, "mean_difference": -0.0367, "mean_absolute_difference_as_percent_of_the_mean_size": 2.2, "mean_absolute_difference_in_changes_between_members_as_percent_of_their_mean_size": 13.1}}}, {"quantity": "the reverse barrier, in eV", "methods_and_checks": [{"for": ["H that leaves", "a proton that strips its H"], "about": "Plane-wave PAW DFT, with waves that fade out about a cutoff of 510 eV and end at 561, the one k-point (¼, ¼, ¼) and 0.01 eV of Gaussian smearing. A learned potential proposed each route, and r²SCAN and HSE06 each relaxed its ends and its elastic band, unless a member's note says otherwise. The other hybrids are single points on HSE06's path, and the other functionals on r²SCAN's. Each member has its own lowest route, so the partner atoms can differ, as well as what the series changes. A route has a start and an end. Each is this route's own local minimum, with the reactants or the products side by side, and their lowest form can lie well under it. Against 10 measured activation energies of H₂'s reaction with dangling bonds and of the H's loss, with zero-point terms, HSE06 was 0.35 eV off on average (16% of their size). That missed our marks, but beat predicting no change between like cases. The others' mean misses were: HISS 0.36 eV (17%), r²SCAN 0.39 eV (18%). At the Si and Ge of a channel, its barriers counted from H₂ in the gas were on average 0.33 eV too low (21%), and its energies to free an H atom 0.48 eV too high (18%). Some of the measured barriers count from H₂ dissolved in the oxide, which could move that first error by 0.1 eV (6%) either way. Those are all in Si, SiGe, SiC or SiO₂, and no other material's, passivant's or step's energy was checked."}, {"for": ["H₂"], "about": "Plane-wave PAW DFT, with waves that fade out about a cutoff of 510 eV and end at 561, the one k-point (¼, ¼, ¼) and 0.01 eV of Gaussian smearing. A learned potential proposed each route, and r²SCAN and HSE06 each relaxed its ends and its elastic band, unless a member's note says otherwise. The other hybrids are single points on HSE06's path, and the other functionals on r²SCAN's. Each member has its own lowest route, so the partner atoms can differ, as well as what the series changes. A route has a start and an end. Each is this route's own local minimum, with the reactants or the products side by side, and their lowest form can lie well under it. A site alone was relaxed once from the clean stack's structure, with no search for lower forms. Against 10 measured activation energies of H₂'s reaction with dangling bonds and of the H's loss, with zero-point terms, HSE06 was 0.35 eV off on average (16% of their size). That missed our marks, but beat predicting no change between like cases. The others' mean misses were: HISS 0.36 eV (17%), r²SCAN 0.39 eV (18%). At the Si and Ge of a channel, its barriers counted from H₂ in the gas were on average 0.33 eV too low (21%), and its energies to free an H atom 0.48 eV too high (18%). Some of the measured barriers count from H₂ dissolved in the oxide, which could move that first error by 0.1 eV (6%) either way. Those are all in Si, SiGe, SiC or SiO₂, and no other material's, passivant's or step's energy was checked."}], "members": [{"member": "H that leaves", "note": "The step is H in the O vacancy → the vacancy + H on a nearby anion, in a cell of charge +1. The two paths differ in whether Ga8–O130 changes, so some of the functionals' spread may come from that.", "HSE06": 1.87, "HISS": 2.1, "r²SCAN": 1.75}, {"member": "H₂", "note": "The step is the O vacancy + H₂ → 2 H on its cations. In r²SCAN another route's end, with the products placed otherwise, lies 0.56 eV under this one's, so the barrier from there is that much higher.", "HSE06": 0.79, "HISS": 0.96, "r²SCAN": 0.75, "r²SCAN+rVV10": 0.74, "RPBE": 0.57}, {"member": "a proton that strips its H", "note": "The step is H in the O vacancy + H on a nearby anion → the vacancy + H₂, in a cell of charge +2.", "HSE06": 0.62, "HISS": 0.74, "r²SCAN": 0.6}], "agreement": {"margin": 0.05, "all methods": {"on_each_member's_sign": {"agree": 3, "disagree": 0}, "on_each_pair's_order": {"agree": 3, "disagree": 0}}, "HISS against HSE06": {"on_each_member's_sign": {"agree": 3, "disagree": 0}, "on_each_pair's_order": {"agree": 3, "disagree": 0}, "mean_difference": 0.173, "mean_absolute_difference_as_percent_of_the_mean_size": 15.9, "mean_absolute_difference_in_changes_between_members_as_percent_of_their_mean_size": 8.8}, "r²SCAN against HSE06": {"on_each_member's_sign": {"agree": 3, "disagree": 0}, "on_each_pair's_order": {"agree": 3, "disagree": 0}, "mean_difference": -0.06, "mean_absolute_difference_as_percent_of_the_mean_size": 5.5, "mean_absolute_difference_in_changes_between_members_as_percent_of_their_mean_size": 8.0}}}, {"quantity": "the reaction energy, in eV", "methods_and_checks": [{"for": ["H that leaves", "a proton that strips its H"], "about": "Plane-wave PAW DFT, with waves that fade out about a cutoff of 510 eV and end at 561, the one k-point (¼, ¼, ¼) and 0.01 eV of Gaussian smearing. A learned potential proposed each route, and r²SCAN and HSE06 each relaxed its ends and its elastic band, unless a member's note says otherwise. The other hybrids are single points on HSE06's path, and the other functionals on r²SCAN's. Each member has its own lowest route, so the partner atoms can differ, as well as what the series changes. A route has a start and an end. Each is this route's own local minimum, with the reactants or the products side by side, and their lowest form can lie well under it. Against 10 measured activation energies of H₂'s reaction with dangling bonds and of the H's loss, with zero-point terms, HSE06 was 0.35 eV off on average (16% of their size). That missed our marks, but beat predicting no change between like cases. The others' mean misses were: HISS 0.36 eV (17%), r²SCAN 0.39 eV (18%). At the Si and Ge of a channel, its barriers counted from H₂ in the gas were on average 0.33 eV too low (21%), and its energies to free an H atom 0.48 eV too high (18%). Some of the measured barriers count from H₂ dissolved in the oxide, which could move that first error by 0.1 eV (6%) either way. Those are all in Si, SiGe, SiC or SiO₂, and no other material's, passivant's or step's energy was checked."}, {"for": ["H₂"], "about": "Plane-wave PAW DFT, with waves that fade out about a cutoff of 510 eV and end at 561, the one k-point (¼, ¼, ¼) and 0.01 eV of Gaussian smearing. A learned potential proposed each route, and r²SCAN and HSE06 each relaxed its ends and its elastic band, unless a member's note says otherwise. The other hybrids are single points on HSE06's path, and the other functionals on r²SCAN's. Each member has its own lowest route, so the partner atoms can differ, as well as what the series changes. A route has a start and an end. Each is this route's own local minimum, with the reactants or the products side by side, and their lowest form can lie well under it. A site alone was relaxed once from the clean stack's structure, with no search for lower forms. Against 10 measured activation energies of H₂'s reaction with dangling bonds and of the H's loss, with zero-point terms, HSE06 was 0.35 eV off on average (16% of their size). That missed our marks, but beat predicting no change between like cases. The others' mean misses were: HISS 0.36 eV (17%), r²SCAN 0.39 eV (18%). At the Si and Ge of a channel, its barriers counted from H₂ in the gas were on average 0.33 eV too low (21%), and its energies to free an H atom 0.48 eV too high (18%). Some of the measured barriers count from H₂ dissolved in the oxide, which could move that first error by 0.1 eV (6%) either way. Those are all in Si, SiGe, SiC or SiO₂, and no other material's, passivant's or step's energy was checked."}], "members": [{"member": "H that leaves", "note": "The step is H in the O vacancy → the vacancy + H on a nearby anion, in a cell of charge +1. The two paths differ in whether Ga8–O130 changes, so some of the functionals' spread may come from that.", "HSE06": -0.19, "HISS": -0.12, "r²SCAN": -0.09}, {"member": "H₂", "note": "The step is the O vacancy + H₂ → 2 H on its cations. In r²SCAN another route's end, with the products placed otherwise, lies 0.56 eV under this one's, so the barrier from there is that much higher.", "HSE06": 0.61, "HISS": 0.58, "r²SCAN": 0.65, "r²SCAN+rVV10": 0.66, "RPBE": 0.78}, {"member": "a proton that strips its H", "note": "The step is H in the O vacancy + H on a nearby anion → the vacancy + H₂, in a cell of charge +2.", "HSE06": 1.39, "HISS": 1.41, "r²SCAN": 1.32}], "agreement": {"margin": 0.05, "all methods": {"on_each_member's_sign": {"agree": 3, "disagree": 0}, "on_each_pair's_order": {"agree": 3, "disagree": 0}}, "HISS against HSE06": {"on_each_member's_sign": {"agree": 3, "disagree": 0}, "on_each_pair's_order": {"agree": 3, "disagree": 0}, "mean_difference": 0.02, "mean_absolute_difference_as_percent_of_the_mean_size": 5.5, "mean_absolute_difference_in_changes_between_members_as_percent_of_their_mean_size": 6.3}, "r²SCAN against HSE06": {"on_each_member's_sign": {"agree": 3, "disagree": 0}, "on_each_pair's_order": {"agree": 3, "disagree": 0}, "mean_difference": 0.0233, "mean_absolute_difference_as_percent_of_the_mean_size": 9.6, "mean_absolute_difference_in_changes_between_members_as_percent_of_their_mean_size": 10.8}}}]}